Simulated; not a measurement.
{"material": "amorphous Sb₃₉Ge₅Se₅₆", "nominal_atomic_percent": {"Ge": 5.0, "Sb": 39.0, "Se": 56.0}, "how_its_cells_were_made": "A learned potential (a NEP) cooled 6 melts of about 100 atoms (starting temperature 1200 K) at 0.7 K/ps, under 0.3 GPa, and another, PET-MAD, annealed them. VASP, in r²SCAN+rVV10 without spin, then relaxed each glass's atoms and volume at 0 K. The melts were cooled under a load, which was chosen to bring six trial glasses near their measured densities. So fast a quench leaves more disorder than a real glass has, and the composition may really crystallise or unmix.", "cell": "Number 4 of 5. One cell's values scatter about the glass's.", "atoms_in_the_cell": {"Ge": 5, "Sb": 38, "Se": 55}, "structure": {"method": "A learned potential's quench, last relaxed in r²SCAN+rVV10 by our DFT code.", "cubic_cell_side_angstrom": 14.357, "positions_angstrom": {"Ge": [[5.78, 9.4, 3.63], [1.68, 8.44, 0.46], [4.1, 5.74, 0.76], [6.48, 1.74, 1.46], [7.86, 7.79, 9.9]], "Sb": [[7.76, 4.02, 7.37], [0.47, 1.38, 13.98], [9.27, 8.7, 3.2], [11.04, 12.32, 9.77], [1.66, 5.54, 8.09], [3.37, 2.88, 3.19], [11.69, 1.14, 11.76], [9.31, 6.51, 12.84], [5.26, 5.69, 10.46], [9.54, 12.41, 6.5], [13.13, 12.25, 6.59], [13.55, 8.85, 3.52], [6.66, 9.92, 0.09], [12.42, 4.66, 13.85], [7.28, 6.53, 6.05], [1.61, 12.0, 3.12], [10.83, 2.26, 5.58], [14.29, 12.16, 12.12], [0.47, 5.28, 2.29], [9.46, 13.67, 11.8], [8.04, 12.77, 2.56], [13.04, 14.04, 4.3], [7.25, 4.3, 1.8], [6.16, 11.89, 7.38], [4.96, 5.24, 3.26], [11.16, 1.62, 1.7], [13.14, 3.09, 8.83], [0.96, 13.98, 7.25], [2.55, 11.56, 7.21], [13.38, 8.88, 10.47], [5.13, 1.79, 5.27], [12.41, 8.87, 0.66], [4.26, 11.54, 11.23], [4.08, 13.62, 0.1], [4.27, 8.55, 7.63], [2.4, 3.22, 11.23], [5.9, 0.76, 11.13], [11.43, 7.53, 6.47]], "Se": [[2.87, 13.62, 12.12], [5.04, 10.94, 1.95], [7.68, 10.24, 4.78], [8.96, 10.99, 0.79], [13.51, 13.98, 10.29], [4.79, 2.72, 9.8], [10.11, 13.6, 3.87], [1.62, 4.37, 4.43], [12.62, 14.23, 13.83], [10.88, 3.64, 3.35], [5.68, 8.34, 10.68], [5.54, 0.31, 3.17], [10.36, 2.98, 13.91], [10.34, 4.21, 7.24], [6.8, 7.79, 2.18], [8.16, 8.45, 7.64], [2.08, 4.46, 0.34], [0.8, 10.62, 5.5], [1.39, 14.35, 4.67], [1.74, 7.63, 2.69], [1.37, 2.46, 8.99], [14.17, 7.45, 13.69], [8.02, 5.41, 10.1], [13.91, 3.3, 12.16], [4.78, 13.24, 9.25], [13.38, 2.55, 6.29], [4.28, 12.56, 5.58], [13.74, 2.45, 1.71], [3.99, 8.58, 4.96], [6.35, 12.04, 12.63], [1.28, 10.71, 0.41], [8.64, 11.37, 8.93], [5.99, 4.96, 13.87], [11.47, 5.74, 11.68], [12.09, 10.67, 12.04], [2.29, 5.79, 10.68], [10.57, 7.0, 0.83], [8.3, 1.12, 10.29], [1.71, 8.13, 7.85], [11.28, 9.7, 4.92], [4.83, 1.76, 14.04], [13.38, 6.66, 4.92], [1.95, 14.21, 1.43], [1.02, 10.6, 10.31], [13.47, 5.69, 8.67], [8.24, 0.33, 0.68], [7.43, 13.91, 6.46], [7.41, 3.04, 4.84], [13.44, 12.22, 2.51], [9.29, 8.79, 11.52], [11.08, 14.16, 7.7], [9.45, 6.44, 4.55], [3.75, 7.78, 13.86], [12.37, 9.5, 8.22], [4.84, 5.89, 7.84]]}}, "density": {"method": "The volume that VASP's r²SCAN+rVV10 gave after the learned potential's quench.", "known_error": "It was about 4% under the measured density in 32 chalcogenide glasses and films.", "g_per_cm3": 5.24}, "thermal_conductivity": {"method": "Calculated by the harmonic theory of Allen and Feldman, in r²SCAN+rVV10 without spin, by our plane-wave PAW DFT code. That relaxed the cell's atoms again at its volume, to 0.003 eV/Å, and found its force constants by perturbation theory, at 300 eV and Γ. They were interpolated to 4×4×4 wavevectors, with the long-ranged forces of the Born charges. A mode's diffusivity sums its couplings to the others by the heat flux, and we gave that sum's delta function a Gaussian's standard deviation of 0.35 meV, which is four spacings of the lower half of the modes. The modes have Bose–Einstein statistics, and the structure is frozen at every temperature. Anharmonicity, the long free paths of sound waves, any electrons' heat and a film's interfaces are left out.", "known_error": "It usually reads low, and it failed its check on changes. For about 35 chalcogenide glasses and films at room temperature, it gave a median of about 0.75 of the measured value, and 0.6 to 1.15 for eight in ten. Most bulk selenides read about 0.7, as did Ge₂Sb₂Te₅, the best-measured film, while one laboratory's films and two Te-rich glasses mostly read high. It followed the changes among bulk Ge–Ga–Se glasses, but among like tellurides it did worse than assuming none. Other temperatures are unchecked, and many such glasses soften or crystallise below 600 K.", "at_300_k_w_per_m_k": 0.181, "along_x_y_and_z_at_300_k_w_per_m_k": [0.201, 0.16, 0.182], "by_temperature_w_per_m_k": {"100 K": 0.162, "150 K": 0.173, "200 K": 0.177, "250 K": 0.18, "300 K": 0.181, "400 K": 0.182, "500 K": 0.183, "600 K": 0.183}}, "dielectric_response": {"method": "Perturbation theory in r²SCAN+rVV10 by our DFT code, on one shifted k-point, with the ions' part from the harmonic modes at Γ. One soft mode can dominate that part in a cell.", "known_error": "These weren't checked against measurements, and defect levels in a quenched cell's gap can inflate them. In 99 chalcogenide cells the electronic constant was a median 6% above that of a method in VASP, and the static one 9%. In this cell, the program warned that the k-points may be too few for this response.", "electronic_dielectric_constant": 12.0, "static_dielectric_constant": 35.6, "mean_born_charges_e": {"Ge": 2.46, "Sb": 2.96, "Se": -2.26}}, "notes_on_the_results": {"remarks": ["One melt gave no relaxation. The relaxation stalled."]}, "run_times": ["r²SCAN+rVV10 relaxation, perturbation theory with a field and Allen–Feldman sums in our DFT code (98 atoms): 1,018 s on 16 vCPUs (AMD EPYC)."]}